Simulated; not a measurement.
{"formula": "CrNi5Rh2", "space_group": "I4/mmm", "property": "relaxed structure and formation energy", "method": {"name": "r²SCAN", "program": "dft", "known_error": "On magnetic metals in our tests, it missed measured formation enthalpies by 0.08 eV per atom and volumes by 2% on average. Its competing phases and elements may have used any of our builds. Put on one zero, their energies agreed within 0.13 meV per atom in nine of ten, but about one magnetic run in fifty ended in another state."}, "notes": ["A learned potential took the relaxation's first steps, and DFT finished it. No distortion of lower symmetry was looked for, except any that an order of spins or orbitals brings, so the crystal may be unstable against one.", "The hull is built from a list of measured and predicted phases of these elements, in the same method. Most of those were relaxed by a learned potential and then loosely by DFT, which in a few left the potential's cell as it was.", "In our tests the cohesive energies of 22 transition metals missed by 0.4 eV per atom on average, and a compound carries its elements' errors in proportion.", "The states at the Fermi level are averaged over about 0.1 eV.", "A label such as Ni1 counts that element's sites, in the structure's order.", "The formation energy is relative to antiferromagnetic bcc Cr, ferromagnetic fcc Ni and fcc Rh.", "Our list of phases has no other structure of this formula, so none was compared.", "r²SCAN puts the magnetic metals Cr, Fe and Co too low in energy beside many of their compounds, so one that has been made can seem unstable, most of all where that element is among its competing phases. In our tests, the formation energies of CoSb, Co₂P, Zr₂Co, HfCo₂, FeGe, FeSi and Cr₃Si lay about 0.1 to 0.2 eV per atom above measured ones, but those of Pt's alloys with Cr or Fe (CrPt₃, FePt, FePt₃ and Fe₃Pt) lay about as far below.", "The calculation leaves out spin–orbit coupling, which is strong on Rh, and can change or remove the moments, and with them the order and any gap.", "r²SCAN can give a metal moments that are too large, or that the real one lacks, and can choose the wrong order."], "structure": {"cell": {"a": 3.641, "c": 14.166}, "sites": [["Cr", "2a", 0, 0, 0], ["Ni", "2b", 0, 0, 0.5], ["Ni", "8g", 0, 0.5, 0.1212], ["Rh", "4e", 0, 0, 0.2518]], "relaxed_in": "r²SCAN", "before_relaxation": {"source": "a calculated one from the Alexandria database", "space_group": "I4/mmm", "cell": {"a": 3.665, "c": 14.265}, "sites": [["Cr", "2a", 0, 0, 0], ["Ni", "2b", 0, 0, 0.5], ["Ni", "8g", 0, 0.5, 0.119], ["Rh", "4e", 0, 0, 0.2528]]}}, "values": {"formation_energy_eV_per_atom": 0.049, "energy_above_hull_meV_per_atom": 106, "cohesive_energy_eV_per_atom": 4.66, "band_gap_eV": 0.0, "states_at_fermi_level_per_eV_per_atom": 1.05, "unenhanced_sommerfeld_coefficient_mJ_per_K2_per_mol_of_atoms": 2.46, "density_g_per_cm3": 9.75, "volume_Å3_per_atom": 11.74, "magnetic_order": "ferrimagnetic", "kind_of_order_is_decided_in_this_method": true, "net_moment_μB_per_formula_unit": 0.44, "dimensions_of_bonding": 3, "is_polar": false, "nearest_neighbours_Å": {"Cr–Ni": 2.5, "Ni–Ni": 2.5, "Ni–Rh": 2.56}, "neighbours": {"Cr": "12 Ni (8 at 2.50 and 4 at 2.57 Å) [cuboctahedron]", "Ni1": "8 Ni at 2.50 Å and 4 Cr at 2.57 Å [cuboctahedron]", "Ni2": "2 Cr at 2.50 Å, 6 Ni (2 at 2.50 and 4 at 2.57 Å) and 4 Rh (2 at 2.56 and 2 at 2.60 Å) [cuboctahedron]", "Rh": "8 Ni (4 at 2.56 and 4 at 2.60 Å) and 4 Rh at 2.58 Å [cuboctahedron]"}, "shortest_distances_of_other_pairs_Å": {"Cr–Rh": 3.57, "Cr–Cr": 3.64}, "lowest_mixture_of_other_formulas": [{"formula": "Ni", "share_of_atoms": 0.625}, {"formula": "CrRh3", "space_group": "Pm-3m", "share_of_atoms": 0.25, "formation_energy_eV_per_atom": -0.155, "structure_is_from": "the Materials Project"}, {"formula": "CrRh", "space_group": "P4/mmm", "share_of_atoms": 0.125, "formation_energy_eV_per_atom": -0.15, "structure_is_by_analogy": true}], "energy_above_that_mixture_meV_per_atom": 106}, "run_times": {"relaxation_and_ground_state": ["The learned potential PET-OMat, first guess at the structure, which DFT may not use (8 atoms): 9 s on 4 vCPUs (AMD EPYC).", "r²SCAN single point, 8 runs: from 8 s (8 atoms, 100 k-points, spin-polarised) to 35 s (8 atoms, 1,125 k-points, spin-polarised) on 4 vCPUs (Intel Xeon), summing to 2.8 min.", "r²SCAN single point, 4 runs (spin-polarised): from 24 s (16 atoms, 256 k-points, light settings) to 76 s (16 atoms, 288 k-points, light settings) on 16 vCPUs, summing to 3.3 min.", "r²SCAN relaxation, 4 runs (spin-polarised): from 15 s to 55 s (both of those: 16 atoms, 200 k-points, 5 steps) on 16 vCPUs (Intel Xeon), summing to 1.8 min.", "r²SCAN single point with band energies (8 atoms, 1,125 k-points, bands at 223 k-points, spin-polarised): 16 s on 16 vCPUs (Intel Xeon).", "Together these used 97 vCPU-minutes."]}}